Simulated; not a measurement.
{"formula": "Ba3Ti2O7", "space_group": "Fmm2", "property": "electronic permittivity and Born charges", "method": {"name": "HSE06 perturbation theory, with the ions held, on the structure from r²SCAN", "program": "dft", "known_error": "In our tests of HSE06 on 19 crystals without moments, the electronic permittivity was typically 2% from the measured one, and at worst 35% too low."}, "notes": ["The indices and the reflectance, at normal incidence, hold well below the gap and above the vibrations, and the polarisability is by Clausius and Mossotti's relation. A single permittivity is a mean over directions, and the single index and the reflectance follow from the mean electronic permittivity. The principal indices are listed lowest first, and the birefringence is their spread.", "Tensors have x along a and y in the plane of a and b, and a Born tensor is that of the atom at its site's listed position, with a row for each direction of the field. An element's sites are numbered in the structure's order.", "The structure's stability wasn't tested in HSE06.", "The remaining notes are on the crystal's structure and ground state.", "The gap in r²SCAN is typically 20 to 30% too narrow, by our tests."], "structure": {"cell": {"a": 5.697, "b": 21.234, "c": 5.714}, "sites": [["Ba", "4a", 0, 0, 0], ["Ba", "8c", 0, 0.1835, 0.0013], ["Ti", "8c", 0, 0.0949, 0.4881], ["O", "4a", 0, 0, 0.515], ["O", "8c", 0, 0.1861, 0.5145], ["O", "16e", 0.2449, 0.0945, 0.266]], "relaxed_in": "r²SCAN", "starting_structure": "a calculated one from the Materials Project"}, "values": {"electronic_permittivity": 4.49, "refractive_index": 2.12, "principal_refractive_indices": [2.097, 2.123, 2.137], "birefringence": 0.04, "reflectance_below_the_gap": 0.129, "electronic_polarisability_Å3_per_formula_unit": 22.2, "electronic_permittivity_tensor": [[4.57, 0, 0], [0, 4.51, 0], [0, 0, 4.4]], "born_charges_e": [{"site": "Ba1", "mean": 2.67, "tensor": [[2.81, 0, 0], [0, 2.41, 0], [0, 0, 2.79]]}, {"site": "Ba2", "mean": 2.77, "tensor": [[2.68, 0, 0], [0, 2.98, 0.02], [0, -0.16, 2.66]]}, {"site": "Ti", "mean": 5.73, "tensor": [[6.15, 0, 0], [0, 5.48, 0.06], [0, 0.15, 5.57]]}, {"site": "O1", "mean": -2.89, "tensor": [[-2.03, 0, 0], [0, -4.6, 0], [0, 0, -2.04]]}, {"site": "O2", "mean": -2.74, "tensor": [[-2.13, 0, 0], [0, -3.93, -0.13], [0, -0.25, -2.14]]}, {"site": "O3", "mean": -2.83, "tensor": [[-3.54, -0.02, 1.43], [0.02, -1.71, -0.02], [1.29, 0.02, -3.23]]}]}, "ground_state": {"method": "r²SCAN", "program": "dft", "energy_above_hull_meV_per_atom": 5, "magnetic_order": "none"}, "run_times": {"this_property": ["HSE06 single point (12 atoms, 25 k-points): 35 s on 16 vCPUs (Intel Xeon).", "HSE06 DFPT permittivity and Born charges with their ground state (12 atoms, 25 k-points): 2.3 min on 16 vCPUs (AMD EPYC).", "Together these used 46 vCPU-minutes."]}}